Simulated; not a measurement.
{"formula": "Ba2SrWN4", "space_group": "Pmn2_1", "property": "effective masses", "method": {"name": "r²SCAN without spin–orbit coupling or phonons, as the bare bands' conductivity masses, averaged over each edge's carriers at 300 K", "program": "The DFT code and BoltzTraP2 26.3.1", "known_error": "In our tests against HSE06 with spin–orbit coupling, r²SCAN's mean masses were 8% off for the electrons of 12 semiconductors and 13% off for the holes of nine, which were mostly too light."}, "notes": ["A carrier's mass is the harmonic mean over directions.", "The distance to the next band is the least at one k-point, among the states within 0.1 eV of the edge.", "Coordinates of k are in the reciprocal axes of the conventional cell.", "The remaining notes are on the crystal's structure and ground state.", "The gap in r²SCAN is typically 20 to 30% too narrow, by our tests."], "values": {"electron_mass_mₑ": 1.1, "electron_masses_by_direction_mₑ": {"along c": 0.74, "along a": 0.92, "along b": 2.8}, "electron_density_of_states_mass_mₑ": 1.2, "effective_density_of_conduction_states_at_300_K_per_cm3": 3.2e+19, "conduction_bottom_at": "Γ", "distance_to_the_next_conduction_band_eV": 0.23, "hole_mass_mₑ": 1.3, "hole_masses_by_direction_mₑ": {"along b": 0.92, "along a": 1.6, "along c": 2.0}, "hole_density_of_states_mass_mₑ": 1.3, "effective_density_of_valence_states_at_300_K_per_cm3": 3.9e+19, "valence_top_at": "zone-boundary point k = (0, 0.5, 0)", "distance_to_the_next_valence_band_eV": 0.29}, "structure": {"cell": {"a": 7.899, "b": 7.256, "c": 5.98}, "sites": [["Ba", "4b", 0.2419, 0.1763, 0], ["Sr", "2a", 0, 0.3653, 0.495], ["W", "2a", 0, 0.6736, 0.9717], ["N", "2a", 0, 0.4277, 0.074], ["N", "2a", 0, 0.6678, 0.6606], ["N", "4b", 0.2015, 0.7997, 0.0483]], "relaxed_in": "r²SCAN", "starting_structure": "a calculated one from the Alexandria database"}, "ground_state": {"method": "r²SCAN", "program": "dft", "energy_above_hull_meV_per_atom": 112, "magnetic_order": "none"}, "run_times": {"this_property": ["r²SCAN single point with band energies, 5 runs (16 atoms, 36 k-points): from 12 s (bands at 39 k-points) to 42 s (bands at 320 k-points) on 16 vCPUs (AMD EPYC), summing to 2.1 min.", "BoltzTraP2, band interpolation and Boltzmann transport (16 atoms, 5 bands, 421 irreducible k-points): 4 s on 4 vCPUs (AMD EPYC).", "Together these used 34 vCPU-minutes."]}}